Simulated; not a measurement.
{"formula": "Ca2Ti7O16", "space_group": "R-3", "property": "Seebeck coefficient against doping and temperature", "of": {"carriers": "electrons"}, "method": {"name": "Boltzmann equation at a constant relaxation time, on HSE06's bands with spin–orbit coupling, as our own script fitted them to its levels and r²SCAN's", "program": "The DFT code and BoltzTraP2 26.3.1", "known_error": "In our only tests with gaps over 1 eV in r²SCAN, on three oxides and TiCoSb, whose gaps reach 2.2 eV, it fell short of all 14 measured coefficients, typically by a third. Our checks add no k-points between the lines that a note describes, so a value can occasionally be off by several times what they show, above all where many bands cross near an edge, as in a supercell."}, "notes": ["Each mass is that of one parabolic band with as many electrons and the same conductivity or Seebeck coefficient.", "The values without an axis are for grains of all orientations side by side.", "While one sign of carrier conducts, the coefficient depends on how the relaxation time changes with energy, and not on its length. The second set of values has scattering in proportion to the density of states, which in doped crystals missed measurements by more, nearly always falling short, and sometimes had the wrong sign.", "Doping only moves the Fermi level in the static crystal's bands, which is crude at 10²¹ per cm³. Phonon drag and polarons are left out, and whether the crystal can be so doped or so heated isn't calculated.", "The remaining notes are on the crystal's structure and ground state.", "The gap in r²SCAN is typically 20 to 30% too narrow, by our tests."], "caution": "Some of these results are doubtful; see the notes after them.", "values": {"net_doping_per_cm3": [1e+18, 1e+19, 1e+20, 1e+21], "seebeck_coefficient_microvolt_per_K": {"300 K": [-808, -610, -411, -216], "600 K": [-861, -663, -464, -265], "900 K": [-884, -686, -488, -288]}, "seebeck_coefficient_with_scattering_by_density_of_states_microvolt_per_K": {"300 K": [-796, -598, -400, -211], "600 K": [-867, -669, -470, -273], "900 K": [-891, -693, -494, -295]}, "seebeck_coefficient_by_axis_microvolt_per_K": {"a": {"300 K": [-794, -595, -397, -204], "600 K": [-856, -657, -459, -261], "900 K": [-884, -686, -487, -288]}, "c": {"300 K": [-817, -619, -421, -223], "600 K": [-864, -666, -467, -268], "900 K": [-885, -686, -488, -288]}}, "conductivity_over_relaxation_time_1e18_per_ohm_m_s": {"300 K": [0.0046, 0.046, 0.46, 4.4], "600 K": [0.0039, 0.039, 0.39, 3.8], "900 K": [0.0034, 0.034, 0.34, 3.3]}, "conductivity_over_relaxation_time_by_axis_1e18_per_ohm_m_s": {"a": {"300 K": [0.0028, 0.028, 0.27, 2.5], "600 K": [0.0021, 0.021, 0.21, 2.1], "900 K": [0.0019, 0.019, 0.19, 1.8]}, "c": {"300 K": [0.0083, 0.083, 0.83, 8.2], "600 K": [0.0074, 0.074, 0.74, 7.3], "900 K": [0.0065, 0.065, 0.65, 6.4]}}, "fermi_level_above_the_conduction_band_bottom_eV": {"300 K": [-0.19, -0.13, -0.07, 0.0], "600 K": [-0.42, -0.3, -0.18, -0.06], "900 K": [-0.67, -0.49, -0.31, -0.12]}, "conductivity_mass_in_electron_masses": {"300 K": [6.1, 6.1, 6.1, 6.4], "600 K": [7.2, 7.2, 7.3, 7.4], "900 K": [8.2, 8.3, 8.3, 8.4]}, "seebeck_mass_in_electron_masses": {"300 K": [11, 11, 11, 11], "600 K": [8.6, 8.6, 8.6, 8.3], "900 K": [6.9, 6.9, 6.9, 6.7]}, "highest_power_factor_over_relaxation_time_1e10_W_per_m_K2_s": {"300 K": 21, "600 K": 27, "900 K": 28}, "doping_at_that_power_factor_per_cm3": {"300 K": 1e+21, "600 K": 1e+21, "900 K": 1e+21}, "seebeck_coefficient_at_that_power_factor_microvolt_per_K": {"300 K": -216, "600 K": -265, "900 K": -288}, "gap_of_these_bands_eV": 4.15}, "structure": {"cell": {"a": 6.033, "c": 24.752}, "sites": [["Ca", "6c", 0, 0, 0.3327], ["Ti", "3a", 0, 0, 0], ["Ti", "18f", 0.0006, 0.3767, 0.1157], ["O", "6c", 0, 0, 0.2341], ["O", "6c", 0, 0, 0.428], ["O", "18f", 0.0087, 0.7285, 0.9573], ["O", "18f", 0.0186, 0.7327, 0.1367]], "relaxed_in": "r²SCAN", "starting_structure": "a guess, made by putting other elements into another crystal's structure, and relaxing or resizing it with learned potentials"}, "ground_state": {"method": "r²SCAN", "program": "dft", "energy_above_hull_meV_per_atom": 43, "magnetic_order": "none"}, "notes_on_the_results": {"notes": ["The electrons are so heavy that they may hop rather than move in bands, which the calculation assumes.", "The bands are r²SCAN's, corrected by a fit to HSE06's own levels at 34 k-points. Near the edges the fit misses a point that is left out of it by about 3 meV, on average.", "The bands have a gap of 4.15 eV, against a gap of 2.95 eV in r²SCAN with spin–orbit coupling.", "Within 0.3 eV of their bottom, the conduction bands have minima at the zone-boundary point k = (0, 0.5, 1) (3 valleys), at a point near k = (0.1, 0.25, 1.47) (6 valleys, 0.04 eV higher) and at a point near k = (0.22, 0.12, 1.31) (6 valleys, 0.15 eV higher). Here k is in the reciprocal axes of the conventional cell. Valleys with a barrier of under 15 meV between them count as one. Where two bands cross, the interpolation can make the crossing look like a valley.", "The sums count the calculated bands' states within 1.2 eV of the band edges, with BoltzTraP2's limit on the Fermi function's argument (fd._FD_XMAX) set to 60. For the second set, our script finds the mean squared velocity at each energy in bins of 0.005 meV, on up to eight randomly shifted k-meshes.", "BoltzTraP2 interpolated the bands from 441 k-points that symmetry leaves distinct, and misses further points near the edges by about 1 meV. The crystal's lattice planes lie up to 8.3 Å apart, so each k-point near a band edge was put on a line of 16 across the zone, at right angles to those planes. As a check, the sums were repeated with lines of half as many, and with a Fourier series that is smoother from one line to the next, each time with other random shifts. That changes the given tables of Seebeck coefficients and conductivities by 3% or less, with a coefficient's size taken as at least 86 μV/K and at most 500.", "The highest power factor is sought among the dopings of 10¹⁷ to 10²¹ per cm³ that give the coefficient the carriers' own sign, and leave the Fermi level within 0.5 eV of the gap. At 300, 600 and 900 K it is still rising at one of those limits."]}, "run_times": {"this_property": ["r²SCAN+SOC single point with band energies, 5 runs (25 atoms, 49 k-points): from 11 s (bands at 4 k-points) to 44 s (bands at 54 k-points) on 16 vCPUs, summing to 2.4 min.", "Gaussian-process model of a hybrid's correction to the bands, 3 runs: 1 to 2 s each on 4 vCPUs (Intel Xeon), summing to 5 s.", "HSE06+SOC single point with band energies, 4 runs (25 atoms, 16 k-points, light settings): from 85 s (bands at 6 k-points) to 1.9 min (bands at 9 k-points) on 32 vCPUs (AMD EPYC), summing to 6.7 min.", "r²SCAN+SOC single point with band energies, 5 runs (25 atoms, 49 k-points): from 54 s to 2.4 min (both of those: bands at 66 k-points) on 16 vCPUs (Intel Xeon), summing to 7.5 min.", "BoltzTraP2, band interpolation and Boltzmann transport, 3 runs (25 atoms, 25 bands): from 49 s to 53 s (both of those: 441 irreducible k-points) on 4 vCPUs (AMD EPYC), summing to 2.6 min.", "BoltzTraP2, band interpolation and search for valleys (25 atoms, 25 bands, 116 irreducible k-points): 4 s on 4 vCPUs (AMD EPYC).", "Together these used 6.4 vCPU-hours."]}}